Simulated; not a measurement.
{"formula": "RbCaF3", "space_group": "Pm-3m", "property": "dielectric response", "method": {"name": "r²SCAN perturbation theory, at 0 K", "program": "dft", "known_error": "In our tests against measurements, in r²SCAN, electronic permittivities of main-group and closed-shell compounds were typically 4% too high (65 crystals), and static ones under 20 were 4% off (85, mostly measured at room temperature)."}, "notes": ["The indices and the reflectance, at normal incidence, hold well below the gap and above the vibrations, and the polarisability is by Clausius and Mossotti's relation.", "Tensors have x along a and y in the plane of a and b, and a Born tensor is that of the atom at its site's listed position, with a row for each direction of the field.", "The listed frequencies are harmonic, at Γ and transverse, with each degenerate set given once. Stability away from Γ wasn't calculated.", "The remaining notes are on the crystal's structure and ground state.", "The gap of a halide in r²SCAN is typically 25 to 35% too narrow, by our tests."], "values": {"static_permittivity": 13.2, "electronic_permittivity": 2.08, "ionic_permittivity": 11.1, "refractive_index": 1.44, "principal_refractive_indices": [1.442, 1.442, 1.442], "birefringence": 0.0, "reflectance_below_the_gap": 0.033, "electronic_polarisability_Å3_per_formula_unit": 5.56, "static_permittivity_tensor": [[13.2, 0, 0], [0, 13.2, 0], [0, 0, 13.2]], "electronic_permittivity_tensor": [[2.08, 0, 0], [0, 2.08, 0], [0, 0, 2.08]], "born_charges_e": [{"site": "Rb", "mean": 1.2}, {"site": "Ca", "mean": 2.34}, {"site": "F", "mean": -1.18, "tensor": [[-1.61, 0, 0], [0, -0.97, 0], [0, 0, -0.97]]}], "infrared_active_frequencies_cm-1": [65, 180, 417], "permittivity_that_each_adds": [8.88, 1.48, 0.75], "other_optical_frequencies_cm-1": [96], "highest_polar_longitudinal_frequency_cm-1": 501}, "structure": {"cell": {"a": 4.45}, "sites": [["Rb", "1a", 0, 0, 0], ["Ca", "1b", 0.5, 0.5, 0.5], ["F", "3c", 0, 0.5, 0.5]], "relaxed_in": "r²SCAN", "starting_structure": "a measured one from the Crystallography Open Database"}, "ground_state": {"method": "r²SCAN", "program": "dft", "energy_above_hull_meV_per_atom": 0, "magnetic_order": "none"}, "notes_on_the_results": {"notes": ["Of the 11.1 that the ions add to the mean permittivity, 8.88 comes from the vibration at 65 cm⁻¹ (kinetic energy 50% Rb and 42% F) and 1.48 from that at 180 cm⁻¹ (54% F and 43% Ca). The polar vibrations' mean frequency, weighted by what each adds and taken over inverse squares, is 72 cm⁻¹.", "The lowest optical vibration's kinetic energy is 50% Rb and 42% F, and the highest one's 73% F and 27% Ca.", "The structure's symmetry forbids piezoelectricity."]}, "run_times": {"this_property": ["r²SCAN DFPT Γ-point phonons, permittivity and Born charges with their ground state (5 atoms, 5×5×5 k-mesh, further k-points of its own for the field's response): 14 s on 4 vCPUs (AMD EPYC)."]}}